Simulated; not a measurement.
{"formula": "CrV(PO4)2", "space_group": "P1", "property": "relaxed structure and formation energy", "method": {"name": "r²SCAN+U (U = 1 eV on Cr and 1 eV on V)", "program": "dft", "known_error": "On oxides and halides with a U in our tests, it missed measured formation enthalpies by 0.03 eV per atom and volumes by 1% on average. Its competing phases and elements may have used any of our builds. Put on one zero, their energies agreed within 0.13 meV per atom in nine of ten, but about one magnetic run in fifty ended in another state."}, "notes": ["A learned potential took the relaxation's first steps, and DFT finished it. No distortion of lower symmetry was looked for, except any that an order of spins or orbitals brings, so the crystal may be unstable against one.", "The hull is built from a list of measured and predicted phases of these elements, in the same method. Most of those were relaxed by a learned potential and then loosely by DFT, which in a few left the potential's cell as it was.", "The energies of the metals with a U, and of O₂, F₂ and Cl₂, each have a shift that is fitted to measured formation enthalpies.", "A label such as Cr1 counts that element's sites, in the structure's order.", "The formation energy is relative to Cr's fitted energy, V's fitted energy, black P (measured enthalpies usually start from red P or else from white P, which lies higher) and O₂'s fitted energy.", "In our tests on oxides, the gap in r²SCAN with a U missed measured ones by 0.5 eV on average, and was about as often too wide as too narrow.", "r²SCAN+U can choose the wrong magnetic order, or give one to a crystal that really has none.", "With a U, an order of the d orbitals can distort a crystal far more than it really does."], "caution": "Some of these results are doubtful; see the notes after them.", "values": {"formation_energy_eV_per_atom": -2.465, "energy_above_hull_meV_per_atom": 57, "band_gap_eV": 0.92, "gap_is_direct": false, "least_direct_gap_eV": 0.96, "density_g_per_cm3": 3.47, "volume_Å3_per_atom": 11.69, "magnetic_order": "ferrimagnetic", "kind_of_order_is_decided_in_this_method": false, "net_moment_μB_per_formula_unit": 0.33, "dimensions_of_bonding": 3, "is_polar": true, "nearest_neighbours_Å": {"P–O": 1.49, "V–O": 1.91, "Cr–O": 1.92}, "neighbours": {"Cr1": "6 O (3 at 1.92 and 3 at 2.01 Å) [CrO₆ octahedron, angles 78 to 99°]", "Cr2 and Cr3": "6 O at 2.03 to 2.07 Å [CrO₆ octahedron, angles 76 to 104°]", "V1, V2 and V3": "6 O at 1.91 to 2.06 Å [VO₆ octahedron, angles 77 to 100°]", "P1, P2, P3, P4, P5 and P6": "4 O at 1.49 to 1.58 Å", "O1, O4, O8, O9, O12, O13, O16, O17 and O21": "1 P at 1.49 to 1.51 Å and 1 V at 1.91 to 1.97 Å (P–O–V 150 to 152°)", "O2, O6, O10, O11, O14, O15, O18, O19 and O22": "1 P at 1.56 to 1.58 Å, 1 V at 2.02 to 2.06 Å and 1 Cr at 2.03 to 2.07 Å", "O3, O7 and O23": "1 P at 1.57 Å and 2 Cr at 2.01 to 2.07 Å", "O5, O20 and O24": "1 P at 1.50 Å and 1 Cr at 1.92 Å (P–O–Cr 151 to 152°)"}, "shortest_distances_of_other_pairs_Å": {"Cr–V": 2.82, "Cr–Cr": 2.83}, "lowest_mixture_of_other_formulas": [{"formula": "CrPO4", "space_group": "Imma", "share_of_atoms": 0.5, "formation_energy_eV_per_atom": -2.47, "structure_is_from": "the Materials Project"}, {"formula": "VPO4", "space_group": "Cmcm", "share_of_atoms": 0.5, "formation_energy_eV_per_atom": -2.574, "structure_is_from": "the Materials Project"}], "energy_above_that_mixture_meV_per_atom": 57}, "structure": {"cell": {"a": 8.261, "b": 8.307, "c": 8.317, "alpha": 61.66, "beta": 62.05, "gamma": 62.02}, "sites": [["Cr", "1a", 0, 0, 0], ["Cr", "1a", 0.1423, 0.1399, 0.1419], ["Cr", "1a", 0.6413, 0.6408, 0.6404], ["V", "1a", 0.2851, 0.281, 0.2805], ["V", "1a", 0.4967, 0.5007, 0.5007], ["V", "1a", 0.7847, 0.7805, 0.7814], ["P", "1a", 0.0941, 0.6867, 0.3888], ["P", "1a", 0.1868, 0.5987, 0.8916], ["P", "1a", 0.39, 0.095, 0.6877], ["P", "1a", 0.5976, 0.8894, 0.185], ["P", "1a", 0.6887, 0.3889, 0.0954], ["P", "1a", 0.8908, 0.1857, 0.5975], ["O", "1a", 0.0346, 0.6383, 0.8142], ["O", "1a", 0.0457, 0.2003, 0.3919], ["O", "1a", 0.079, 0.894, 0.235], ["O", "1a", 0.1365, 0.5339, 0.3149], ["O", "1a", 0.1459, 0.7531, 0.9635], ["O", "1a", 0.2002, 0.3921, 0.0465], ["O", "1a", 0.2362, 0.0775, 0.8938], ["O", "1a", 0.2478, 0.6469, 0.4648], ["O", "1a", 0.3165, 0.1372, 0.5326], ["O", "1a", 0.3906, 0.0429, 0.2011], ["O", "1a", 0.3932, 0.5801, 0.7397], ["O", "1a", 0.4625, 0.2498, 0.6494], ["O", "1a", 0.535, 0.3132, 0.135], ["O", "1a", 0.5447, 0.8898, 0.7024], ["O", "1a", 0.5786, 0.7359, 0.3932], ["O", "1a", 0.638, 0.8139, 0.0342], ["O", "1a", 0.6493, 0.459, 0.2498], ["O", "1a", 0.7031, 0.5442, 0.8894], ["O", "1a", 0.7371, 0.392, 0.5796], ["O", "1a", 0.7522, 0.962, 0.147], ["O", "1a", 0.8156, 0.0325, 0.637], ["O", "1a", 0.8884, 0.7029, 0.5421], ["O", "1a", 0.8957, 0.235, 0.0761], ["O", "1a", 0.9644, 0.1447, 0.7517]], "relaxed_in": "r²SCAN+U (U = 1 eV on Cr and 1 eV on V)", "before_relaxation": {"source": "a calculated one from the Alexandria database", "space_group": "R3", "cell": {"a": 8.612, "c": 20.737}, "sites": [["Cr", "3a", 0, 0, 0], ["Cr", "3a", 0, 0, 0.1422], ["Cr", "3a", 0, 0, 0.5002], ["V", "3a", 0, 0, 0.3568], ["V", "3a", 0, 0, 0.6432], ["V", "3a", 0, 0, 0.857], ["P", "9b", 0.0001, 0.2933, 0.2496], ["P", "9b", 0.0003, 0.7051, 0.7499], ["O", "9b", 0.0053, 0.805, 0.8111], ["O", "9b", 0.0063, 0.2, 0.3113], ["O", "9b", 0.0123, 0.8335, 0.4248], ["O", "9b", 0.0147, 0.1802, 0.9252], ["O", "9b", 0.1387, 0.466, 0.855], ["O", "9b", 0.1398, 0.6742, 0.3554], ["O", "9b", 0.1676, 0.4869, 0.242], ["O", "9b", 0.1689, 0.682, 0.7409]]}}, "notes_on_the_results": {"notes": ["The crystal's structure is within 0.1 Å of space group R3.", "The crystal's relaxation began in space group R3 with 36 atoms in the primitive cell, and didn't keep that symmetry.", "Through its 6 O, Cr1 shares a face with 1 Cr, and corners with 6 P. Through its 6 O, Cr2 shares faces with 1 Cr and 1 V, and corners with 6 P. Through its 6 O, Cr3 shares faces with 2 V, and corners with 6 P. Through its 6 O, each V shares a face with 1 Cr, and corners with 6 P. Through its 4 O, each P shares corners with 3 Cr and 3 V.", "No other structure of this formula was found to lie lower.", "The magnetic order is undecided, since the lowest states are too close to rank with confidence.", "The gap depends on the order: in r²SCAN+U and on the same k-points, another state, with opposed spins and no net moment, has a gap that is 0.05 eV wider.", "Occupations of the d shells' natural orbitals, out of 1 for each spin, with U = 1 eV on Cr and 1 eV on V: Cr2, majority 0.98 × 3, 0.28 × 2 and minority 0.21 × 2, 0.08 × 2, 0.07; Cr1, majority 0.98, 0.97 × 2, 0.27 × 2 and minority 0.22 × 2, 0.10 × 2, 0.08; Cr3, majority 0.98 × 3, 0.28, 0.27 and minority 0.21 × 2, 0.09, 0.08, 0.07; V3, majority 0.98, 0.97, 0.23, 0.21, 0.14 and minority 0.20, 0.19, 0.10, 0.08, 0.07. Other sites are left out.", "The electrons with a U may settle in several states, and this is the lowest that a search found in this cell. The orbitals with a U have less symmetry than the starting structure, and the atoms were free to follow.", "The band gap is indirect, from the zone-boundary point k = (0, 0.5, 0) to the zone-boundary point k = (0.5, 0.5, 0.5). Both edges of the gap belong to the minority spin. The least direct gap within one spin lies at the zone-boundary point k = (0.5, 0, 0.5). Here k is in the reciprocal axes of the conventional cell."]}, "run_times": {"relaxation_and_ground_state": ["The learned potential PET-OMat, first guess at the structure, which DFT may not use (36 atoms): 11 s on 4 vCPUs (Intel Xeon).", "r²SCAN+U single point (36 atoms, 3×3×3 k-mesh, spin-polarised): 50 s on 16 vCPUs (AMD EPYC).", "r²SCAN+U search for the lowest filling of the orbitals, 3 runs (36 atoms, spin-polarised, light settings): from 61 s (8 k-points) to 30 min (9 k-points) on 4 vCPUs (AMD EPYC), summing to 45 min.", "r²SCAN+U single point, 61 runs: from 21 s (36 atoms, 3×3×3 k-mesh, spin-polarised, light settings) to 4.8 min (72 atoms, 72 k-points, spin-polarised) on 16 vCPUs (AMD EPYC), summing to 60 min.", "r²SCAN+U relaxation, 10 runs (spin-polarised): from 1.9 min (36 atoms, 50 k-points, 6 steps) to 5.0 min (36 atoms, 48 k-points, 11 steps) on 16 vCPUs (AMD EPYC), summing to 33 min.", "r²SCAN+U single point with band energies, 2 runs (36 atoms, 144 k-points, spin-polarised): 2.8 min (bands at 89 k-points) and 4.1 min (bands at 229 k-points) on 16 vCPUs (AMD EPYC).", "Together these used 30 vCPU-hours."]}}